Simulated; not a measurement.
{"formula": "La4P3Se", "space_group": "Cmmm", "property": "relaxed structure and formation energy", "method": {"name": "r²SCAN+rVV10", "program": "dft", "known_error": "On compounds with a large volume per atom in our tests, it missed measured formation enthalpies by 0.06 eV per atom and volumes by 1.7% on average. Its competing phases and elements may have used any of our builds. Put on one zero, their energies agreed within 0.13 meV per atom in nine of ten, but about one magnetic run in fifty ended in another state."}, "notes": ["A learned potential took the relaxation's first steps, and DFT finished it. No distortion of lower symmetry was looked for, except any that an order of spins or orbitals brings, so the crystal may be unstable against one.", "The hull is built from a list of measured and predicted phases of these elements, in the same method. Most of those were relaxed by a learned potential and then loosely by DFT, which in a few left the potential's cell as it was.", "The states at the Fermi level are averaged over about 0.1 eV.", "A label such as La1 counts that element's sites, in the structure's order.", "The formation energy is relative to double hcp La, black P (measured enthalpies usually start from red P or else from white P, which lies higher) and trigonal Se.", "Our list of phases has no other structure of this formula, so none was compared."], "structure": {"cell": {"a": 8.572, "b": 12.107, "c": 4.274}, "sites": [["La", "4g", 0.2591, 0, 0], ["La", "4j", 0, 0.2541, 0.5], ["P", "2c", 0.5, 0, 0.5], ["P", "4e", 0.25, 0.25, 0], ["Se", "2d", 0, 0, 0.5]], "relaxed_in": "r²SCAN+rVV10", "before_relaxation": {"source": "a calculated one from the Alexandria database", "space_group": "Cmmm", "cell": {"a": 8.581, "b": 12.109, "c": 4.28}, "sites": [["La", "4g", 0.2595, 0, 0], ["La", "4j", 0, 0.2542, 0.5], ["P", "2c", 0.5, 0, 0.5], ["P", "4e", 0.25, 0.25, 0], ["Se", "2d", 0, 0, 0.5]]}}, "values": {"formation_energy_eV_per_atom": -1.994, "energy_above_hull_meV_per_atom": 0, "cohesive_energy_eV_per_atom": 5.78, "band_gap_eV": 0.0, "states_at_fermi_level_per_eV_per_atom": 0.25, "unenhanced_sommerfeld_coefficient_mJ_per_K2_per_mol_of_atoms": 0.58, "density_g_per_cm3": 5.45, "volume_Å3_per_atom": 27.72, "magnetic_order": "none", "dimensions_of_bonding": 3, "is_polar": false, "nearest_neighbours_Å": {"La–P": 2.97, "La–Se": 3.08}, "neighbours": {"La1": "4 P (2 at 2.97 and 2 at 3.03 Å) and 2 Se at 3.08 Å [LaP₄Se₂ octahedron]", "La2": "5 P (1 at 2.98 and 4 at 3.03 Å) and 1 Se at 3.08 Å [LaP₅Se octahedron]", "P1": "6 La (4 at 2.97 and 2 at 2.98 Å)", "P2": "6 La at 3.03 Å", "Se": "6 La at 3.08 Å"}, "lowest_mixture_of_other_formulas": [{"formula": "La6P5Se", "space_group": "C2/m", "share_of_atoms": 0.5, "formation_energy_eV_per_atom": -1.948, "structure_is_from": "Alexandria"}, {"formula": "La3P2Se", "space_group": "P-3m1", "share_of_atoms": 0.5, "formation_energy_eV_per_atom": -2.04, "structure_is_from": "OQMD"}], "energy_above_that_mixture_meV_per_atom": 0}, "notes_on_the_results": {"notes": ["Through its 4 P and 2 Se, La1 shares edges with 12 La, and corners with 6 La (La–P/Se–La 180°). Through its 5 P and 1 Se, La2 shares edges with 12 La, and corners with 6 La (La–P/Se–La 180°).", "The relaxed crystal is itself among the listed phases, one from Alexandria.", "No lower state came from starting with parallel spins."]}, "run_times": {"relaxation_and_ground_state": ["The learned potential PET-MAD, first guess at the structure, which DFT may not use (8 atoms): 12 s on 4 vCPUs (Intel Xeon).", "r²SCAN+rVV10 single point, 5 runs (8 atoms): from 5 s (128 k-points, light settings) to 17 s (128 k-points, spin-polarised, light settings) on 4 vCPUs, summing to 53 s.", "r²SCAN+rVV10 relaxation (8 atoms, 180 k-points, 4 steps): 17 s on 4 vCPUs (Intel Xeon 6975P-C).", "r²SCAN+rVV10 single point with band energies (8 atoms, 224 k-points, bands at 168 k-points): 15 s on 4 vCPUs (Intel Xeon 6975P-C).", "Together these used 6.5 vCPU-minutes."]}}